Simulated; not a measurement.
{"formula": "Tb3Fe5O12", "space_group": "Ia-3d", "property": "the elastic constants, and the bulk, shear and Young's moduli", "method": {"name": "small strains, starting from the crystal as relaxed in LAK", "program": "VASP 6.6.1", "run_in": "LAK", "as_run": ["VASP strained the relaxed crystal, in LAK."], "in_general": "The cell is strained slightly along each independent direction, its atoms are relaxed, and the elastic constants are read from the stresses, in the ground state's own method and magnetic order. The moduli are Hill's means for a dense polycrystal at 0 K. They say how a perfect crystal gives at first, and nothing of when it yields or breaks. Our DFT code, VASP or ABINIT gives the forces and stresses, and our own scripts fit the constants to them. Outside our DFT code they also relax the atoms, and they correct VASP's stress for its cutoff.", "caveats": ["Our PAW files hold the 4f electrons of Tb in the core, as those of a trivalent ion, so its 4f moments and levels are left out unless a method treats that shell by name."]}, "notes": ["VASP strained the relaxed crystal, in LAK."], "values": {"bulk_modulus_in_GPa": 161, "shear_modulus_in_GPa": 78, "Young's_modulus_in_GPa": 201}, "structure": {"cell": {"a": 12.498}, "sites": [["Tb", "24c", 0.125, 0, 0.25], ["Fe", "16a", 0, 0, 0], ["Fe", "24d", 0.375, 0, 0.25], ["O", "96h", 0.0273, 0.0557, 0.6504]], "relaxed_in": "LAK", "starting_structure": "a measured one from the Crystallography Open Database"}, "notes_on_the_results": {"notes": ["Elastic constants in GPa (atoms relaxed under strains of about 1%): C₁₁ = 265, C₁₂ = 109, C₄₄ = 77.5.", "A polycrystal, by Hill's mean: bulk modulus 161 GPa, shear modulus 77.7 GPa, Young's modulus 201 GPa, Poisson's ratio 0.29."]}, "run_times": {"this_calculation": ["The learned potential PET-OMat, finite-difference Hessian to precondition DFT's relaxation, 3 runs (80 atoms): 13 to 24 s each on 4 vCPUs (AMD EPYC), summing to 60 s.", "VASP, LAK relaxation in a fixed cell for the elastic constants, 3 runs (80 atoms, 3×3×3 k-mesh, spin-polarised): from 62 min (2 steps) to 5.7 h (12 steps) on 32 vCPUs (AMD EPYC), summing to 12 h.", "Together these used 389 vCPU-hours."]}}